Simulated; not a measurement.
{"formula": "LiGa(BO3)(OH)·H2O", "space_group": "Cc", "property": "relaxed structure and formation energy", "method": {"name": "r²SCAN+rVV10", "program": "dft", "known_error": "On layered crystals in our tests, it missed measured formation enthalpies by 0.08 eV per atom and volumes by 1.9% on average. Its competing phases and elements may have used any of our builds. Put on one zero, their energies agreed within 0.13 meV per atom in nine of ten, but about one magnetic run in fifty ended in another state."}, "notes": ["A learned potential took the relaxation's first steps, and DFT finished it. No distortion of lower symmetry was looked for, except any that an order of spins or orbitals brings, so the crystal may be unstable against one.", "The hull is built from a list of measured and predicted phases of these elements, in the same method. Most of those were relaxed by a learned potential and then loosely by DFT, which in a few left the potential's cell as it was.", "The formation energy leaves out zero-point energy, which matters with so much hydrogen.", "A label such as H1 counts that element's sites, in the structure's order.", "Our list of phases has no other structure of this formula, so none was compared.", "The relaxed crystal is itself among the listed phases, one from the Materials Project.", "The gap in r²SCAN+rVV10 is typically 20 to 30% too narrow, by our tests."], "values": {"formation_energy_eV_per_atom": -1.859, "energy_above_hull_meV_per_atom": 32, "cohesive_energy_eV_per_atom": 4.79, "band_gap_eV": 5.11, "gap_is_direct": false, "least_direct_gap_eV": 5.36, "density_g_per_cm3": 2.44, "volume_Å3_per_atom": 10.55, "magnetic_order": "none", "dimensions_of_bonding": 2, "is_polar": true, "nearest_neighbours_Å": {"H–O": 0.98, "B–O": 1.37, "Ga–O": 1.83, "Li–O": 1.89}, "neighbours": {"Li": "4 O (2 at 1.89, 1 at 1.90 and 1 at 1.93 Å) [LiO₄ tetrahedron, angles 106 to 116°]", "Ga": "4 O (3 at 1.83 and 1 at 1.84 Å) [GaO₄ tetrahedron]", "H1, H2 and H3": "1 O at 0.98 Å, facing 1 O at 1.84 to 1.96 Å (O–H···O 171 to 174°)", "B": "3 O at 1.37 Å", "O1": "2 H at 0.98 Å (108° apart) and 1 Li at 1.93 Å", "O2, O3 and O4": "1 B at 1.37 Å, 1 Ga at 1.83 Å and 1 Li at 1.89 to 1.90 Å", "O5": "1 H at 0.98 Å and 1 Ga at 1.84 Å"}, "shortest_distances_of_other_pairs_Å": {"Li–Ga": 3.07}, "lowest_mixture_of_other_formulas": [{"formula": "Ga(OH)3", "space_group": "R-3", "share_of_atoms": 0.636, "formation_energy_eV_per_atom": -1.485, "structure_is_from": "the Materials Project"}, {"formula": "LiBO2", "space_group": "I-42d", "share_of_atoms": 0.364, "formation_energy_eV_per_atom": -2.604, "structure_is_from": "the Materials Project"}], "energy_above_that_mixture_meV_per_atom": 32}, "structure": {"cell": {"a": 4.814, "b": 8.342, "c": 11.567, "beta": 91.98}, "sites": [["Li", "4a", 0, -0.0024, 0], ["Ga", "4a", 0.0063, 0.3333, 0.1162], ["H", "4a", 0.0322, 0.1203, 0.3095], ["H", "4a", 0.1717, 0.3937, 0.3032], ["H", "4a", 0.1938, 0.0456, 0.8092], ["B", "4a", 0.0006, 0.3358, 0.5627], ["O", "4a", 0.0234, 0.0077, 0.3339], ["O", "4a", 0.1386, 0.4792, 0.5564], ["O", "4a", 0.1451, 0.1946, 0.5656], ["O", "4a", 0.2162, 0.1656, 0.0657], ["O", "4a", 0.5045, 0.1618, 0.7749]], "relaxed_in": "r²SCAN+rVV10", "before_relaxation": {"source": "a calculated one from the Materials Project", "space_group": "Cc", "cell": {"a": 4.823, "b": 8.341, "c": 11.714, "beta": 91.39}, "sites": [["Li", "4a", 0, 0.0015, 0], ["Ga", "4a", 0.0033, 0.3349, 0.1167], ["H", "4a", 0.0165, 0.1123, 0.3088], ["H", "4a", 0.1587, 0.3868, 0.3041], ["H", "4a", 0.1814, 0.0534, 0.8092], ["B", "4a", 0.0007, 0.333, 0.5633], ["O", "4a", 0.0119, 0.0004, 0.3351], ["O", "4a", 0.1407, 0.4762, 0.5602], ["O", "4a", 0.1446, 0.1915, 0.5634], ["O", "4a", 0.2166, 0.1677, 0.0659], ["O", "4a", 0.4921, 0.1667, 0.7739]]}}, "notes_on_the_results": {"notes": ["Through its 4 O, Li shares corners with 3 Ga and 3 B. Through its 4 O, Ga shares corners with 3 Li and 3 B. Through its 3 O, B shares corners with 3 Li and 3 Ga.", "The strongest bonds, judged by their lengths, form layers, and the shortest contact between those is H–O at 1.84 Å. Between atoms other than H it is O–O at 2.82 Å.", "The formation energy is relative to bcc Li, α-Ga, H₂ molecules, α-rhombohedral B and O₂ molecules.", "No moments survive from a start with parallel spins.", "The band gap is indirect, from a point near k = (0.67, 0, −0.33) to Γ. The least direct gap lies at Γ. Here k is in the reciprocal axes of the conventional cell."]}, "run_times": {"relaxation_and_ground_state": ["The learned potential PET-MAD, first guess at the structure, which DFT may not use (22 atoms): 13 s on 4 vCPUs (AMD EPYC).", "r²SCAN+rVV10 single point (22 atoms, 42 k-points, spin-polarised): 11 s on 16 vCPUs (Intel Xeon).", "r²SCAN+rVV10 relaxation, 2 runs (22 atoms): 21 s (192 k-points, 2 steps) and 27 s (42 k-points, 9 steps) on 16 vCPUs (Intel Xeon).", "r²SCAN+rVV10 single point with band energies, 3 runs (22 atoms, 48 k-points): from 8 s (bands at 12 k-points) to 17 s (bands at 105 k-points) on 16 vCPUs (Intel Xeon), summing to 40 s.", "Together these used 27 vCPU-minutes."]}}